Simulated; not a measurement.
{"formula": "BeCr2PaO6", "space_group": "P1", "property": "altermagnetism and spin splitting", "method": {"name": "r²SCAN+U (U = 1 eV on Cr)", "program": "dft", "known_error": "Its classing of a given order agreed with a second analysis for all 137 antiferromagnets in our tests, so it is as sure as the calculated order and structure."}, "notes": ["The values leave out spin–orbit coupling.", "The remaining notes are on the crystal's structure and ground state.", "Few compounds of Pa have been made, so a missing competing phase is likelier than usual.", "In our tests on oxides, the gap in r²SCAN with a U missed measured ones by 0.5 eV on average, and was about as often too wide as too narrow.", "With spin–orbit coupling a gap in r²SCAN+U is usually too narrow, so it needn't be nearer the real one than the gap without.", "r²SCAN+U can choose the wrong magnetic order, or give one to a crystal that really has none."], "caution": "The crystal's structure or ground state is in some doubt; see the notes after the results.", "structure": {"cell": {"a": 5.22, "b": 5.045, "c": 5.528, "alpha": 89.72, "beta": 65.63, "gamma": 60.31}, "sites": [["Be", "1a", 0, 0, 0], ["Cr", "1a", 0.5044, 0.7548, 0.2339], ["Cr", "1a", 0.4875, 0.2757, 0.7582], ["Pa", "1a", 0.9224, 0.5412, 0.6146], ["O", "1a", 0.0606, 0.1157, 0.4202], ["O", "1a", 0.3466, 0.6925, 0.9688], ["O", "1a", 0.3784, 0.5165, 0.4839], ["O", "1a", 0.6247, 0.8974, 0.4798], ["O", "1a", 0.7253, 0.9597, 0.9571], ["O", "1a", 0.9541, 0.3347, 0.9737]], "relaxed_in": "r²SCAN+U (U = 1 eV on Cr)", "starting_structure": "a calculated one from the Alexandria database"}, "values": {"is_altermagnet": false, "largest_spin_moment_within_a_sphere_μB": 3.0}, "ground_state": {"method": "r²SCAN+U", "program": "dft", "energy_above_hull_meV_per_atom": 291, "magnetic_order": "antiferromagnetic"}, "notes_on_the_results": {"notes": ["In the calculated order, spins are opposed in all of the Cr1–Cr2 pairs at 3.64 Å and in none at 3.70 Å. An element's sites are numbered as they come in the structure. The real crystal's pattern can be another.", "It isn't an altermagnet, since a translation takes one spin's atoms to the other's, which makes the two spins' bands the same at every k-point. None of the orders that were searched is one.", "The remaining notes are on the crystal's structure and ground state.", "The lowest calculated mixture of competing phases rests on the fitted energy of Cr, with which that metal's compounds are usually off by 0.1 eV for each of its atoms, and seldom by over 0.3. Alloys and other metal-rich compounds of Cr are left out in r²SCAN+U, and one of them might lower the mixture."]}}